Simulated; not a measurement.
{"formula": "Ba3Bi2TeO9", "space_group": "P-3c1", "property": "orbital make-up of the electronic states", "method": {"name": "r²SCAN, with Löwdin's projections of the states", "program": "our DFT code", "known_error": "In our tests on 61 crystals, our DFT code and VASP agreed within 0.05 eV on a centre and 1 point on a share nine times in ten, but another choice of orbitals often changes a share by 10 to 60% of itself, and typically moves a centre by 0.1 eV, or by 0.3 for an early metal's d and 0.7 for a metal's p."}, "notes": ["Our DFT code projects the states on free atoms' orbitals, made orthogonal by Löwdin's method, and our own script averages over energy, so counts and shares are approximate.", "A shell's centre is the mean energy of the middle 80% of its filled states, over all its element's atoms, and its marks are the means around their 10% and 90% points. Its count includes its share of the bonds, so a formally empty shell has one too.", "What a shell has below the lowest energy that is counted, as in the 2s bands of N, O and F, is left out, so its count can be short.", "Energies are from the valence-band top, and states are counted down to −12 eV, or −17 for Ba 5p, Bi 6s and Te 5s. A shell may have gaps between its marks, so its centre is a mean and needn't be a level. Weight in a distant band can pull a mark far out, and the centre too.", "The shares of the highest filled and the lowest empty state are means over any states that are degenerate with them. Those within 0.3 eV can differ, since a flatter band nearby can outweigh that state.", "The rest of the states lies in shells that aren't named, such as most elements' outer s, or in no orbital, as between the atoms. Most metals' empty p shells aren't projected on, so their neighbours' counts and shares take in part of that weight.", "The empty d shell of Ba is projected on for the shares, and not for the counts.", "The d shell of Ba is wide enough to take in part of the neighbours' states, so its weight in the filled states can be too high.", "These states are calculated without spin–orbit coupling, which would split Ba 5p, Bi 6p and Te 5p.", "The remaining notes are on the crystal's structure and ground state.", "With spin–orbit coupling a gap in r²SCAN is usually too narrow, so it needn't be nearer the real one than the gap without."], "structure": {"cell": {"a": 6.212, "c": 14.819}, "sites": [["Ba", "2a", 0, 0, 0.25], ["Ba", "4d", "1/3", "2/3", 0.081], ["Bi", "4d", "1/3", "2/3", 0.3324], ["Te", "2b", 0, 0, 0], ["O", "6f", 0.4459, 0, 0.25], ["O", "12g", 0.0759, 0.2857, 0.9248]], "relaxed_in": "r²SCAN", "starting_structure": "a measured one from the Crystallography Open Database"}, "values": {"filled_shells": {"Ba 5p": {"electrons_per_atom": 5.9, "centre_eV": -11.68, "lower_mark_eV": -11.9, "upper_mark_eV": -11.1}, "Bi 6s": {"electrons_per_atom": 1.7, "centre_eV": -8.07, "lower_mark_eV": -10.9, "upper_mark_eV": -0.6}, "Bi 6p": {"electrons_per_atom": 1.4, "centre_eV": -4.17, "lower_mark_eV": -7.4, "upper_mark_eV": -1.7}, "Te 5s": {"electrons_per_atom": 0.7, "centre_eV": -9.63, "lower_mark_eV": -11.4, "upper_mark_eV": -7.4}, "Te 5p": {"electrons_per_atom": 1.3, "centre_eV": -5.57, "lower_mark_eV": -6.5, "upper_mark_eV": -3.5}, "O 2p": {"electrons_per_atom": 5.2, "centre_eV": -2.61, "lower_mark_eV": -5.9, "upper_mark_eV": -1.2}}, "shares_within_0.3_eV_of_the_valence_band_top_percent": {"O 2p": 67, "Bi 6s": 18, "Bi 6p": 8, "Ba 5d": 1, "Te 5p": 1, "Te 5s": 1, "the rest": 4}, "shares_within_0.3_eV_of_the_conduction_band_bottom_percent": {"Bi 6p": 39, "O 2p": 18, "Ba 5d": 12, "Te 5s": 10, "Te 5p": 1, "Bi 6s": 1, "the rest": 18}, "shares_of_the_highest_filled_state_percent": {"O 2p": 65, "Bi 6s": 19, "Bi 6p": 9, "Ba 5d": 2, "Te 5p": 1, "the rest": 5}, "shares_of_the_lowest_empty_state_percent": {"Bi 6p": 41, "Ba 5d": 31, "O 2p": 5, "Te 5p": 3, "the rest": 20}}, "ground_state": {"method": "r²SCAN", "program": "our DFT code", "energy_above_hull_meV_per_atom": 0, "magnetic_order": "none"}, "notes_on_the_results": {"notes": ["The highest energy at which Ba 5p holds most of the states is −11.22 eV, with no empty range between that and the next filled states.", "The remaining notes are on the crystal's structure and ground state.", "Without spin–orbit coupling, a wide gap in r²SCAN of an oxide of Bi is typically within about 10% of the measured edge of absorption."]}, "run_times": {"this_property": ["Our DFT code, r²SCAN single point with density of states, 2 runs (30 atoms, 75 k-points, 484-point k-mesh for the density of states): 45 to 47 s each on 16 vCPUs (AMD EPYC).", "Of these, the runs added for the analysis of the shells (methods run: r²SCAN) used 12 vCPU-minutes.", "Of these, the runs added for the analysis of the band edges (methods run: r²SCAN) used 13 vCPU-minutes.", "A calculation may also rest on runs that weren't added for it."]}}